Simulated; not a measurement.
{"formula": "SnP2N4", "space_group": "Cmm2", "property": "lattice thermal conductivity", "of": {"temperature_K": 600}, "method": {"name": "the phonons' Boltzmann equation with three-phonon, four-phonon and isotope scattering, and wave-like tunnelling between branches, on forces from r²SCAN", "program": "The DFT code, phono3py 4.13 and FourPhonon 1.3, with our own scripts for the force constants", "known_error": "In our test of r²SCAN near 300 K on 44 crystals that are bonded in three dimensions, it lay typically 13% above single crystals' measured values and 50% above polycrystals', and one in ten was off by a factor of 2."}, "notes": ["The crystal is taken as perfectly ordered, and any mixing of its elements on one kind of site, as in a solid solution, would usually lower the conductivity, and greatly if their masses differ widely.", "The conductivity is a mean over directions, for the perfect lattice as it is at 0 K, whether or not that survives to this temperature.", "The force constants were fitted to the forces in 70 randomly displaced supercells, with Born charges found by perturbation theory with r²SCAN.", "The strongest bonds set the cubic forces' share, which says little of a loosely held atom.", "The carriers' medians are weighted by the heat that each mode carries, and that of the free path needn't be the product of the other two. These medians follow whichever modes still carry the heat, so more scattering can raise them.", "Branches are counted from the lowest at each wavevector.", "The phonons' mesh has 90 wavevectors, and a listed mode's share of the heat is that of all its equivalent wavevectors together. The modes nearest Γ also stand for the longer waves that the mesh misses, so their shares, and those of the lowest frequencies, depend on the mesh.", "Tunnelling between branches is in the conductivity, and is left out of the shares of the heat and of the medians.", "An element's sites are numbered in the order in which the structure lists them.", "Wavevectors q are in the reciprocal axes of the conventional cell.", "The values leave out spin–orbit coupling.", "The remaining notes are on the crystal's structure and ground state.", "The gap in r²SCAN is typically 20 to 30% too narrow, by our tests."], "structure": {"cell": {"a": 11.743, "b": 11.845, "c": 8.249}, "sites": [["Sn", "4d", 0.1478, 0, 0], ["Sn", "4e", 0, 0.1492, 0.2921], ["Sn", "4e", 0, 0.349, 0.7813], ["P", "4c", 0.25, 0.25, 0.3981], ["P", "4c", 0.25, 0.25, 0.8948], ["P", "8f", 0.124, 0.3778, 0.1465], ["P", "8f", 0.1284, 0.1237, 0.6404], ["N", "4d", 0.1421, 0, 0.7278], ["N", "4d", 0.3571, 0, 0.2188], ["N", "4e", 0, 0.1443, 0.5646], ["N", "4e", 0, 0.3536, 0.0592], ["N", "8f", 0.1364, 0.2158, 0.7915], ["N", "8f", 0.1377, 0.2791, 0.2833], ["N", "8f", 0.2168, 0.1399, 0.4991], ["N", "8f", 0.2179, 0.3633, 0.9974]], "relaxed_in": "r²SCAN", "starting_structure": "a calculated one from the Open Quantum Materials Database"}, "values": {"conductivity_W_per_m_K": 6.3, "conductivity_by_axis_W_per_m_K": {"a": 6.3, "b": 6.1, "c": 6.4}, "isotopically_pure_conductivity_W_per_m_K": 6.3, "conductivity_in_100_nm_grains_W_per_m_K": 3.3, "conductivity_by_axis_within_one_100_nm_grain_W_per_m_K": {"a": 3.4, "b": 3.4, "c": 3.1}, "frequency_below_which_heat_is_carried_in_100_nm_grains_cm-1": {"50%": 64, "90%": 370}, "percent_of_heat_by_the_lowest_three_branches_in_100_nm_grains": 69, "lattice_thermal_diffusivity_mm2_per_s": 2.5, "isochoric_heat_capacity_MJ_per_m3_K": 2.54, "heat_carriers": {"median_free_path_nm": 110, "median_speed_km_per_s": 3.6, "median_lifetime_ps": 27, "percent_of_heat_capacity_that_carries_half_the_heat": 0.27}, "frequency_below_which_heat_is_carried_cm-1": {"50%": 54, "90%": 225}, "percent_of_heat_by_frequency_cm-1": {"0 to 50": 47, "50 to 100": 39, "100 to 150": 2, "150 to 200": 1, "200 to 250": 1, "250 to 300": 2, "300 to 350": 2, "350 to 400": 2, "over 400": 4}, "percent_of_heat_by_branch": {"1": 31, "2": 33, "3": 21, "4": 0, "5": 0, "6": 0, "7 to 126": 14}, "modes_that_carry_the_most_heat": [{"branch": 1, "at": "q = (0, 0, 1/5)", "equivalent_wavevectors": 2, "frequency_cm-1": 34, "speed_km_per_s": 4.1, "lifetime_ps": 79, "percent_of_heat": 5.9}, {"branch": 3, "at": "q = (0, 1/3, 0)", "equivalent_wavevectors": 2, "frequency_cm-1": 62, "speed_km_per_s": 6.2, "lifetime_ps": 27, "percent_of_heat": 5.8}, {"branch": 2, "at": "q = (0, 0, 1/5)", "equivalent_wavevectors": 2, "frequency_cm-1": 35, "speed_km_per_s": 4.2, "lifetime_ps": 69, "percent_of_heat": 5.5}, {"branch": 3, "at": "q = (0, 0, 1/5)", "equivalent_wavevectors": 2, "frequency_cm-1": 47, "speed_km_per_s": 5.5, "lifetime_ps": 36, "percent_of_heat": 4.8}, {"branch": 2, "at": "q = (1/3, 0, 1/5)", "equivalent_wavevectors": 4, "frequency_cm-1": 48, "speed_km_per_s": 3.6, "lifetime_ps": 40, "percent_of_heat": 4.7}, {"branch": 2, "at": "q = (1/3, 0, 0)", "equivalent_wavevectors": 2, "frequency_cm-1": 42, "speed_km_per_s": 4.1, "lifetime_ps": 48, "percent_of_heat": 4.7}, {"branch": 3, "at": "q = (1/3, 0, 0)", "equivalent_wavevectors": 2, "frequency_cm-1": 61, "speed_km_per_s": 6.1, "lifetime_ps": 22, "percent_of_heat": 4.6}, {"branch": 1, "at": "q = (1/3, 1/3, 1/5)", "equivalent_wavevectors": 8, "frequency_cm-1": 57, "speed_km_per_s": 3.3, "lifetime_ps": 24, "percent_of_heat": 4.1}], "heat_capacity_weighted_anharmonic_linewidth_percent_of_frequency": 1.5, "cubic_forces_at_classical_thermal_displacements_percent_of_harmonic": 16, "four_phonon_percent_of_heat_carrying_phonons_scattering": 6, "tunnelling_percent_of_conductivity": 10}, "ground_state": {"method": "r²SCAN", "program": "dft", "energy_above_hull_meV_per_atom": 0, "magnetic_order": "none"}, "notes_on_the_results": {"notes": ["The conductivity would be 6% higher without four-phonon scattering, and unchanged in the relaxation-time approximation.", "Our own correction for the longest sound waves, which phono3py's mesh samples poorly, gives 25% of the conductivity.", "The grains' walls are taken to scatter every phonon. The conductivity in grains includes 0.65 W/(m K) of tunnelling, which was calculated again with the walls' scattering added to the modes' widths. The values by axis within one grain include tunnelling.", "Tunnelling isn't calculated again for the mean values without four-phonon scattering and with one isotope of each element, but is held at 0.64 W/(m K).", "By the fitted force constants, the lowest optical mode at Γ is 83 cm⁻¹, with 92% of its kinetic energy on Sn (83% on Sn3); and the lowest mode of the waves that double the cell, at the zone-boundary point q = (1, 0, 0), is 68 cm⁻¹, moving the atoms mostly along a, with 69% of its kinetic energy on Sn (69% on Sn3), 17% on P and 14% on N. A mode can be low because its atoms are heavy, so these shares needn't show which atom is held most loosely.", "A separate calculation of its harmonic spectrum, by frozen waves, found no imaginary mode at its own wavevectors."]}, "run_times": {"this_property": ["Drawing of randomly displaced supercells: 7 s on 4 vCPUs (Intel Xeon).", "r²SCAN single point, 72 runs: from 6 s (126 atoms, 2 k-points) to 74 s (210 atoms, 4 k-points) on 16 vCPUs, summing to 28 min.", "r²SCAN single point, 2 runs (126 atoms, 1 k-point): 36 s each on 4 vCPUs (Intel Xeon).", "r²SCAN DFPT permittivity and Born charges with their ground state (42 atoms, 3×3×3 k-mesh, further k-points of its own for the field's response): 40 s on 16 vCPUs (Intel Xeon).", "phono3py and FourPhonon, phonon Boltzmann transport with three-phonon scattering and randomly sampled four-phonon processes, after a fit of force constants to given forces (42 atoms, 90 three-phonon q-points): 36 min on 16 vCPUs (AMD EPYC).", "Together these used 17 vCPU-hours."]}}